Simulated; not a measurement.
{"formula": "NaW2O5(AsO4)", "space_group": "P2_12_12_1", "property": "point defect", "of": {"defect": "Mg on Na's site"}, "method": {"name": "r²SCAN supercell at one k-point, searched from several starting structures in PBEsol, corrected for its size, and set against HSE06's band edges", "program": "VASP 6.6.1, with our DFT code for the band edges and the permittivity, and pydefect 0.10.1 for the correction"}, "notes": ["Charges from +1 to −1 were calculated, in a supercell of 104 atoms whose images lie 9.8 Å apart. There, at one mean-value k-point, away from Γ, VASP relaxed ten defect structures with PBEsol, and then, with r²SCAN, the best at each charge that the defect held. A relaxation stops, often at its first step in the second functional, once it is predicted to gain under 4 meV more in the first or 8 meV in the second, and that gain is counted. One that runs out of steps may have up to 50 meV left. The size correction (after Kumagai and Oba) uses a static permittivity of 14 to 114 by axis.", "Only the nearest neighbours are listed, so longer bonds may be left out. In such a compound of W, HSE06's gap may be too wide as well as too narrow, and the levels' depths err with it. The edges' error also passes into the formation energies of charged states, and of those with a shallow or localised carrier.", "The remaining notes are on the crystal's structure and ground state.", "The gap in r²SCAN is typically 20 to 30% too narrow, by our tests."], "caution": "Some of these results are doubtful; see the notes after them.", "structure": {"cell": {"a": 4.91, "b": 8.693, "c": 16.613}, "sites": [["Na", "4a", 0.18, 0.0179, 0.3908], ["W", "4a", 0.1116, 0.1091, 0.6547], ["W", "4a", 0.1389, 0.6178, 0.4567], ["As", "4a", 0.1308, 0.2292, 0.2293], ["O", "4a", 0.0131, 0.2709, 0.1381], ["O", "4a", 0.048, 0.7514, 0.8991], ["O", "4a", 0.1048, 0.649, 0.7457], ["O", "4a", 0.1048, 0.7521, 0.1965], ["O", "4a", 0.1295, 0.4466, 0.8708], ["O", "4a", 0.1356, 0.9726, 0.0822], ["O", "4a", 0.1542, 0.2028, 0.9781], ["O", "4a", 0.2195, 0.4987, 0.0285], ["O", "4a", 0.2206, 0.0453, 0.2437]], "relaxed_in": "r²SCAN", "starting_structure": "a calculated one from the Materials Project"}, "values": {"host_band_gap_eV": 3.22, "stable_charges": [1, 0], "further_charges_may_be_stable": true, "transition_levels": [{"charges": "+1/0", "above_valence_band_eV": null, "below_conduction_band_eV": null}], "formation_energy_with_fermi_level_at_valence_band_top_eV": {"+1": -1.27, "0": null}, "formation_energy_with_fermi_level_in_mid_gap_eV": 0.34, "growth_for_these_energies": {"favours_the_defect": "most", "chemical_potentials_from_elements_at_0_K_eV": {"Mg": -5.42, "Na": -2.96}, "in_equilibrium_with": ["solid WO₃ from the Materials Project", "solid As₂O₃ from the Materials Project", "solid MgAs₂O₆ (structure by analogy)", "solid Na₂W₄O₁₃ from the Materials Project"]}, "unpaired_electrons": {"+1": 0, "0": 1}}, "ground_state": {"method": "r²SCAN", "program": "our DFT code", "energy_above_hull_meV_per_atom": 0, "magnetic_order": "none"}, "notes_on_the_results": {"notes": ["Aligned by the mean electrostatic potential, HSE06's valence-band top lies 0.69 eV below r²SCAN's, and its conduction-band bottom 0.34 eV above r²SCAN's, whose gap is 2.19 eV with the supercell's settings. These values leave out spin–orbit coupling, which narrows the ground state's gap by 0.02 eV. Unless it is said below, a deep level stays put while those edges move, so its depth changes by that edge's shift.", "It isn't known whether the defect can turn negative.", "At a charge of +1, it has 6 O at 2.08 to 2.65 Å, where Na had 6 O at 2.38 to 2.86 Å, and lies 0.3 Å off the site. At a charge of 0 the defect has the localised electron. 30% of its orbital is on one W, with 48% in all on five more W, up to 4.8 Å away. The first W's 6 bonds to O, of 1.72 to 2.18 Å, lengthen by between 0.00 and 0.04 Å.", "The following capture's numbers are only for information, and aren't settled, since the energy of one of its two charges isn't. At a charge of 0 the defect can capture a hole from the valence-band top, which frees 2.90 eV. The atoms then move, by 1.6 amu^½ Å in mass-weighted distance, and give 0.82 eV to phonons, so the emission peaks at 2.08 eV. Of that relaxation, 0.32 eV is the correction for the cell's size, mostly for the ions' polarisation beyond it. The motion and its forces are only those within the cell. By the forces that set off that motion, the phonons' mean energy is 87 meV, and so the Huang–Rhys factor is 9.4. That makes the band 0.63 eV wide at half its height in the cold, and 0.65 eV at 300 K. The two states' parabolas cross 1.3 eV up, which is the classical barrier to capture without light. Any error in HSE06's gap passes into these energies.", "At a charge of −1 the extra electrons spread widely from each of the search's usual starting structures that settled in PBEsol, whose conduction band lies too low. So four distorted starting structures were relaxed again at a k-point where that band lies 0.38 eV higher. None gave a settled structure with those electrons localised in the gap. A DX centre isn't ruled out.", "At a charge of 0 the electron is loosely trapped. In our tests such ones came out up to 1.1 eV deeper than in HSE06, so that charge's energy and levels aren't settled.", "These numbers aren't settled, and are only for information. With the Fermi level at the valence-band top, the formation energy came out at 1.62 eV at a charge of 0. A localised carrier's energy is from an orbital of the distorted cell without it, and moves with its band edge from r²SCAN to HSE06. Counted from the valence-band top, the runs put the level (+1/0) at 2.90 eV.", "O₂ is taken as no richer than at 1000 K and 1 bar, and all else is at 0 K. With the Fermi level less than 1.27 eV above the valence-band top its energy is below zero, so it would form until it had pushed the Fermi level back."], "on_the_method": {"known_error": "Twenty donors' levels were 0.15 eV from measured ones on average, but the seven deeper than 0.1 eV were 0.4 off and the worst 1.4; formation energies were 0.5 eV off for Schottky and Frenkel pairs, nearly all in halides, and a like calculation of neutral oxygen vacancies was 0.8 eV off."}}, "run_times": {"this_property": ["Our DFT code, r²SCAN single point (52 atoms, 12 k-points): 44 s on 4 vCPUs (AMD EPYC).", "Our DFT code, HSE06 single point (52 atoms, 18 k-points): 5.4 min on 32 vCPUs (AMD EPYC).", "Our DFT code, r²SCAN single point with band energies (52 atoms, 30 k-points, bands at 4 k-points): 25 s on 16 vCPUs (AMD EPYC).", "Our DFT code, r²SCAN DFPT Γ-point phonons, permittivity and Born charges with their ground state (52 atoms, 30 k-points, further k-points of its own for the field's response): 9.4 min on 16 vCPUs (AMD EPYC).", "pydefect, finite-size charge corrections, 14 runs: 2 to 3 s each on 4 vCPUs, summing to 35 s.", "Its runs, timed or not, include those on the perfect crystal, and any on an element, but not those behind its hull of competing phases."]}}